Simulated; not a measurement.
{"formula": "Tl2CdSnBr6", "space_group": "R3", "property": "band gap", "method": {"name": "HSE06, without phonons or spin–orbit coupling, but for the values that name the coupling", "program": "dft", "known_error": "In our tests on 150 semiconductors to which it gave 1 to 4 eV, HSE06 missed the measured gap by 0.3 eV on average, and was up to about 1 eV too narrow in ionic ones."}, "notes": ["The change that spin–orbit coupling makes to the gap is from HSE06 made self-consistent with it.", "In our tests on five halides of Tl or Pb, HSE06's gap with the coupling was 0.4 to 1.0 eV narrower than the measured one.", "Coordinates of k are in the reciprocal axes of the conventional cell."], "structure": {"cell": {"a": 7.866, "c": 18.792}, "sites": [["Tl", "3a", 0, 0, 0], ["Tl", "3a", 0, 0, 0.4986], ["Cd", "3a", 0, 0, 0.7261], ["Sn", "3a", 0, 0, 0.2266], ["Br", "9b", 0.0045, 0.417, 0.4688], ["Br", "9b", 0.0899, 0.7352, 0.3044]], "relaxed_in": "r²SCAN+rVV10", "starting_structure": "a calculated one from the Alexandria database"}, "values": {"band_gap_eV": 2.42, "gap_type": "indirect", "valence_top_at": "zone-boundary point k = (0, 0.5, 1)", "conduction_bottom_at": "zone-boundary point k = (0.5, 0, 0.5)", "least_direct_gap_eV": 2.95, "least_direct_gap_at": "zone-boundary point k = (0.5, 0, 0.5)", "band_gap_with_spin_orbit_eV": 2.39, "least_direct_gap_with_spin_orbit_eV": 2.9}, "ground_state": {"method": "r²SCAN+rVV10", "program": "dft", "energy_above_hull_meV_per_atom": 58, "band_gap_eV": 2.0, "band_gap_with_spin_orbit_eV": 1.97, "magnetic_order": "none"}, "run_times": {"this_property": ["HSE06 single point with band energies, 3 runs (10 atoms): from 12 s (16 k-points, bands at 1 k-point) to 37 s (3×3×3 k-mesh, bands at 3 k-points) on 16 vCPUs (Intel Xeon), summing to 85 s.", "HSE06+SOC single point with band energies (10 atoms, 16 k-points, bands at 1 k-point): 2.2 min on 16 vCPUs (Intel Xeon).", "Together these used 58 vCPU-minutes."]}}